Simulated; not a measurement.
{"material": "TiFe₂ on Si(001)", "family": "metallic compounds on silicon and germanium", "design": {"semiconductor": "Si", "face": "(001)", "contact": "TiFe2"}, "method": "Our DFT code. The contact is strained by up to 7% to fit the semiconductor's face, in up to eight orientations. For each, the learned potential PET-MAD searches where the two crystals end and how their outer atoms lie. Cells are ranked by its interface energy plus its energy for straining 1 nm of the contact. The lowest four, of those within 0.4 J/m² of the lowest, are relaxed in r²SCAN with PAW at 480 eV. Each alternates semiconductor and contact, with no vacuum and two interfaces, which are searched separately. Unless the face is polar, its barrier is the mean of the two. The electrostatic potential in the semiconductor's middle places the bulk's HSE06 band edges against r²SCAN's Fermi level, and the result is the mean over the cells. A cell's k-mesh is shifted to leave out the zone's centre and its other high-symmetry points, so that r²SCAN's narrow gap holds the Fermi level back less. VASP supplied the edges' small steps from the k-mesh to the true extrema, and the valence edge's rise by spin–orbit coupling.", "check_against_measurements": {"summary": "This method failed its comparison with measurements on such contacts. Against published barriers of 12 compound contacts on Si and Ge, half of them sputtered nitrides and most with one reading, it was 0.30 eV off (root mean square). The difference between two contacts was 0.36 eV off, which is worse than the 0.26 eV of predicting none, and had the right sign in only 7 of 18 pairs that differ by 0.2 eV or more. Three of the nitrides, including the worst miss, had an amorphous layer at the interface, which the calculation lacks, but it fails without them too. SiGe and interface energies are unchecked. So these values are this method's, and aren't known to be a real contact's.", "properties": {}}, "no_result": "2 of its 2 cells gave no result, as their electrons didn't reach self-consistency, their distances or energies were impossible, or their runs were lost.", "run_times": ["structure search with the learned potential PET-MAD, 2 runs (227 to 285 atoms): 1,886 to 1,895 s each on 16 vCPUs (AMD EPYC)."]}